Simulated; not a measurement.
{"formula": "YBiO3", "space_group": "Pnma", "property": "point defect", "of": {"defect": "Bi vacancy"}, "method": {"name": "r²SCAN supercell at one k-point, searched from several starting structures in PBEsol, corrected for its size, and set against HSE06's band edges", "program": "VASP 6.6.1, with our DFT code for the band edges and the permittivity, and pydefect 0.10.1 for the correction"}, "notes": ["Charges from +1 to −3 were calculated, in a supercell of 80 atoms whose images lie 11.5 Å apart. There, at one mean-value k-point, away from Γ, VASP relaxed 22 defect structures with PBEsol, and then, with r²SCAN, the best at each charge that the defect held. A relaxation stops, often at its first step in the second functional, once it is predicted to gain under 4 meV more in the first or 8 meV in the second, and that gain is counted. One that runs out of steps may have up to 50 meV left. The size correction (after Kumagai and Oba) uses a static permittivity of 22 to 39 by axis.", "The band edges are HSE06's, by our DFT code, 3.9 eV apart. Aligned by the mean electrostatic potential, HSE06's valence-band top lies 0.44 eV below r²SCAN's, and its conduction-band bottom 0.16 eV above r²SCAN's, whose gap is 3.34 eV with the supercell's settings. These values leave out spin–orbit coupling, which narrows the ground state's gap by 0.40 eV. Unless it is said below, a deep level stays put while those edges move, so its depth changes by that edge's shift.", "Only the nearest neighbours are listed, so longer bonds may be left out.", "The remaining notes are on the crystal's structure and ground state.", "With spin–orbit coupling a gap in r²SCAN is usually too narrow, so it needn't be nearer the real one than the gap without."], "caution": "Some of these results are doubtful; see the notes after them.", "values": {"stable_charges": null, "transition_levels": null, "formation_energy_with_fermi_level_at_valence_band_top_eV": null, "formation_energy_with_fermi_level_in_mid_gap_eV": null}, "structure": {"cell": {"a": 6.233, "b": 8.395, "c": 5.755}, "sites": [["Y", "4a", 0, 0, 0], ["Bi", "4c", 0.0302, 0.25, 0.4875], ["O", "4c", 0.4486, 0.25, 0.6484], ["O", "8d", 0.1798, 0.567, 0.6638]], "relaxed_in": "r²SCAN", "starting_structure": "a calculated one from the Alexandria database"}, "ground_state": {"method": "r²SCAN", "program": "our DFT code", "energy_above_hull_meV_per_atom": 53, "magnetic_order": "none"}, "notes_on_the_results": {"notes": ["The defect's levels aren't settled, since at a charge of +1 the whole cell rearranged. Started from the same rearrangement, the perfect supercell gains nothing that matters in PBEsol, so the rearrangement is the defect's own, and reaches too far for this cell.", "The study goes on without counting those runs of the defect, so none of the numbers below is settled. As the Fermi level rises through the gap, the defect's charge goes from +1 to −2, then −3. (+1/−2) isn't settled: at a charge of 0, a further hole may well be held like the one before it, but this method can't show by how much. The charge of +1 may not be stable at all, since the state at a charge of −1 may lie lower. (−2/−3) lies 0.90 eV above the valence-band top and 3.05 eV below the conduction-band bottom: its hole traps itself on and around one O (one with 1 Bi and 2 Y neighbours). That comes from the closed shell's own orbital, counted from the band edge, which avoids the self-interaction that spreads such a carrier. This level moves with that edge, so HSE06's shift is no part of its depth. In our tests a carrier that spreads this far over its neighbours came out 0.2 to 0.3 eV too deep in a cell of the usual size.", "At a charge of −3, its 3 nearest O (at first 2.16 to 2.20 Å away) move by 0.3 to 0.6 Å outwards. At a charge of +1, one O atom nearby moves 2.6 Å, into the empty site, and then has 2 O at 1.47 Å. At a charge of −2 the defect has the trapped hole. 28% of its orbital is on one O, with 21% on one Bi and 36% in all on three more O nearby. The first O's 2 bonds to Y, of 2.13 Å, lengthen by 0.11 Å, and its bond to Bi, of 2.45 Å, shortens by 0.21 Å. The O moves 0.25 Å relative to those neighbours.", "Formation energy, not settled: −0.19 eV with the Fermi level in mid-gap (3.88 eV at the valence-band top and −6.10 eV at the conduction-band bottom), under the conditions of growth that favour the defect most, with a chemical potential, counted from the element at 0 K, of −1.66 eV for Bi, in equilibrium with O₂ gas at 1000 K and 1 bar, solid Y₂O₃ from the Materials Project and solid Y₃Bi₅O₁₂ (structure by analogy). Under the conditions that favour it least, it costs 1.66 eV more. Where the energy is below zero, the defect would form until it had moved the Fermi level. These energies put the crystal 53 meV per atom above its competing phases of other formulas, so it is taken as level with them, which narrows the chemical potentials' range or fixes them.", "At a charge of −2 the defect can capture an electron from the conduction-band bottom, which frees 3.05 eV. Its luminescence isn't settled, since its levels aren't, so these numbers are only for information. The atoms then move, by 2.2 amu^½ Å in mass-weighted distance, and give 0.83 eV to phonons, so the emission peaks at 2.22 eV. Of that relaxation, 0.25 eV is the correction for the cell's size, mostly for the ions' polarisation beyond it. The motion and its forces are only those within the cell. By the forces that set off that motion, the phonons' mean energy is 61 meV, and so the Huang–Rhys factor is 14. That makes the band 0.53 eV wide at half its height in the cold, and 0.58 eV at 300 K. The two states' parabolas cross 1.5 eV up, which is the classical barrier to capture without light. Any error in HSE06's gap passes into these energies.", "At a charge of +1 at least one starting structure didn't settle, or rearranged the whole cell, and is left out. At a charge of −1 or above, the vacancy's holes can bond the anions around it in many ways. So further starting structures brought those anions together, or moved one towards the empty site. The most promising new structures, if any, were also relaxed in r²SCAN, and count where it finds them clearly lower. A still lower one isn't ruled out.", "These further numbers aren't settled. Another state at a charge of +1 isn't counted, since the whole cell rearranged. States at a charge of 0 and −1 aren't counted, since this method can't put a further, loosely held hole on the same footing as the trapped first one. If they are counted, then by r²SCAN's own states, at +1, 0, −1, −2 and −3, without the trapped one, (+1/0) lies 0.44 eV above the valence-band top, (0/−1) lies 0.65 eV above the valence-band top, (−1/−3) lies 0.79 eV above the valence-band top and the metastable (−1/−2) lies 0.93 eV above the valence-band top.", "Another form of this crystal is 2 meV per atom lower, so this one may be unstable to a distortion that this supercell can't hold.", "The remaining notes are on the crystal's structure and ground state.", "Without spin–orbit coupling, a wide gap in r²SCAN of an oxide of Bi is typically within about 10% of the measured edge of absorption."], "on_the_method": {"known_error": "This sort of defect wasn't checked systematically, but donors' levels deeper than 0.1 eV were 0.4 eV from measured ones on average, and anion vacancies' 0.6 eV; formation energies were 0.5 eV off for Schottky and Frenkel pairs, nearly all in halides, and a like calculation of neutral oxygen vacancies was 0.8 eV off."}}, "run_times": {"this_property": ["Our DFT code, r²SCAN single point (20 atoms, 36 k-points): 16 s on 4 vCPUs (Intel Xeon).", "Our DFT code, HSE06 single point with band energies (20 atoms, 24 k-points, bands at 3 k-points): 76 s on 16 vCPUs (AMD EPYC).", "Our DFT code, r²SCAN single point with band energies (20 atoms, 64 k-points, bands at 4 k-points): 13 s on 4 vCPUs (AMD EPYC).", "Our DFT code, r²SCAN DFPT Γ-point phonons, permittivity and Born charges with their ground state (20 atoms, 36 k-points, further k-points of its own for the field's response): 62 s on 16 vCPUs (AMD EPYC).", "pydefect, finite-size charge corrections, 31 runs: 2 to 4 s each on 4 vCPUs (AMD EPYC), summing to 76 s.", "Its runs, timed or not, include those on the perfect crystal, and any on an element, but not those behind its hull of competing phases."]}}